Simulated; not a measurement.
{"formula": "Rb3VBr6", "space_group": "P2_1/c", "property": "relaxed structure and formation energy", "method": {"name": "r²SCAN+U+rVV10 (U = 1 eV on V)", "program": "dft", "known_error": "On oxides and halides with a U in our tests, it missed measured formation enthalpies by 0.03 eV per atom and volumes by 2% on average. Its competing phases and elements may have used any of our builds. Put on one zero, their energies agreed within 0.13 meV per atom in nine of ten, but about one magnetic run in fifty ended in another state."}, "notes": ["A learned potential took the relaxation's first steps, and DFT finished it. No distortion of lower symmetry was looked for, except any that an order of spins or orbitals brings, so the crystal may be unstable against one.", "The hull is built from a list of measured and predicted phases of these elements, in the same method. Most of those were relaxed by a learned potential and then loosely by DFT, which in a few left the potential's cell as it was.", "The energies of the metals with a U, and of O₂, F₂ and Cl₂, each have a shift that is fitted to measured formation enthalpies.", "A label such as Rb1 counts that element's sites, in the structure's order.", "The formation energy is relative to bcc Rb, V's fitted energy and solid Br₂.", "In our tests on five chlorides and bromides, the gap in r²SCAN with a U was up to 1.5 eV too narrow.", "r²SCAN+U+rVV10 can choose the wrong magnetic order, or give one to a crystal that really has none."], "caution": "Some of these results are doubtful; see the notes after them.", "structure": {"cell": {"a": 7.618, "b": 8.258, "c": 13.577, "beta": 124.88}, "sites": [["Rb", "2a", 0, 0, 0], ["Rb", "4e", 0.2858, 0.081, 0.7538], ["V", "2d", 0.5, 0, 0.5], ["Br", "4e", 0.18, 0.0298, 0.2824], ["Br", "4e", 0.2656, 0.6597, 0.0458], ["Br", "4e", 0.3981, 0.233, 0.0529]], "relaxed_in": "r²SCAN+U+rVV10 (U = 1 eV on V)", "before_relaxation": {"source": "a calculated one from the Alexandria database", "space_group": "P2_1/c", "cell": {"a": 7.972, "b": 8.285, "c": 13.791, "beta": 124}, "sites": [["Rb", "2a", 0, 0, 0], ["Rb", "4e", 0.2782, 0.0717, 0.7554], ["V", "2d", 0.5, 0, 0.5], ["Br", "4e", 0.1893, 0.0251, 0.2886], ["Br", "4e", 0.2899, 0.6688, 0.0518], ["Br", "4e", 0.3944, 0.2387, 0.0546]]}}, "values": {"formation_energy_eV_per_atom": -1.616, "energy_above_hull_meV_per_atom": 29, "band_gap_eV": 1.55, "gap_is_direct": false, "least_direct_gap_eV": 1.57, "density_g_per_cm3": 3.73, "volume_Å3_per_atom": 35.03, "magnetic_order": "ferromagnetic", "kind_of_order_is_decided_in_this_method": false, "net_moment_μB_per_formula_unit": 2.0, "dimensions_of_bonding": 3, "is_polar": false, "nearest_neighbours_Å": {"V–Br": 2.55, "Rb–Br": 3.26}, "neighbours": {"Rb1": "6 Br (2 at 3.26 and 4 at 3.31 Å) [RbBr₆ octahedron, angles 86 to 94°]", "Rb2": "8 Br at 3.38 to 3.88 Å [1 more Br at 4.46 Å]", "V": "6 Br (2 at 2.55 and 4 at 2.57 Å) [VBr₆ octahedron]", "Br1": "1 V at 2.55 Å and 3 Rb (1 at 3.26, 1 at 3.39 and 1 at 3.42 Å)", "Br2": "1 V at 2.57 Å and 4 Rb at 3.31 to 3.88 Å", "Br3": "1 V at 2.57 Å and 4 Rb at 3.31 to 3.85 Å"}, "lowest_mixture_of_other_formulas": [{"formula": "Rb3V2Br9", "space_group": "P6_3/mmc", "share_of_atoms": 0.7, "formation_energy_eV_per_atom": -1.499, "structure_is_from": "the Materials Project"}, {"formula": "RbBr", "space_group": "Pm-3m", "share_of_atoms": 0.3, "formation_energy_eV_per_atom": -1.985, "structure_is_from": "the Materials Project"}], "energy_above_that_mixture_meV_per_atom": 29}, "notes_on_the_results": {"notes": ["Another structure of this formula, one built by analogy with a form of Rb₃CrBr₆, in space group R-3c, lies 16 meV per atom below the crystal. That structure has a formation energy of −1.631 eV per atom and 35.3 Å³ per atom, and is listed with 20 atoms in its primitive cell. On its own mesh of k-points, that structure's gap is 1.5 eV in r²SCAN+U+rVV10 (a full calculation may find another magnetic order, and a gap that differs by about 1 eV).", "The RbBr in the mixture lies 3 meV per atom below its usual form, which is in space group Fm-3m (COD 9009737).", "The magnetic order is undecided, since the lowest states are too close to rank with confidence. The spins lie 7.6 Å or more apart and hardly couple, so they would be paramagnetic at all but the lowest temperatures.", "Occupations of the d shells' natural orbitals, out of 1 for each spin, with U = 1 eV on V: V, majority 0.99 × 2, 0.31, 0.30, 0.13 and minority 0.24, 0.23, 0.08, 0.06 × 2.", "The electrons with a U may settle in several states, and this is the lowest that a search found in this cell.", "The band gap is indirect, from the zone-boundary point k = (0.5, 0.5, −0.5) to Γ. Both edges of the gap belong to the majority spin. The least direct gap within one spin lies at the zone-boundary point k = (0.5, 0.5, −0.5). Here k is in the reciprocal axes of the conventional cell."]}, "run_times": {"relaxation_and_ground_state": ["The learned potential PET-OMat, first guess at the structure, which DFT may not use (20 atoms): 7 s on 4 vCPUs (Intel Xeon).", "r²SCAN+U+rVV10 single point, 10 runs (spin-polarised): from 6 s (20 atoms, 12 k-points, light settings) to 29 s (40 atoms, 8 k-points, light settings) on 16 vCPUs, summing to 2.7 min.", "r²SCAN+U+rVV10 single point, 3 runs (20 atoms, light settings): from 18 s (12 k-points) to 24 s (8 k-points, spin-polarised) on 4 vCPUs (Intel Xeon), summing to 61 s.", "r²SCAN+U+rVV10 search for the lowest filling of the orbitals, 2 runs (20 atoms, 4 k-points, spin-polarised, light settings): 58 s to 14 min each on 4 vCPUs (Intel Xeon).", "r²SCAN+U+rVV10 relaxation, 5 runs (spin-polarised): from 21 s (20 atoms, 60 k-points, 2 steps) to 2.1 min (20 atoms, 72 k-points, 2 steps) on 16 vCPUs, summing to 5.0 min.", "r²SCAN+U+rVV10 single point with band energies, 2 runs (20 atoms, 72 k-points, spin-polarised): 46 s (bands at 56 k-points) and 71 s (bands at 39 k-points) on 16 vCPUs.", "Together these used 3.6 vCPU-hours."]}}